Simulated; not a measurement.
{"formula": "Cu3Au", "space_group": "Pm-3m", "property": "relaxed structure and ground state", "method": {"name": "r²SCANh", "program": "dft", "in_general": "The crystal is relaxed with density functional theory in a plane-wave PAW code, using r²SCANh, a hybrid of r²SCAN with a tenth of exact exchange, with spin. DFT starts from a learned potential's guess (PET-MAD or PET-OMat) where that lies near the starting structure, and from the starting structure too where the guess goes far. A few collinear magnetic orders are tried wherever a moment survives, and the relaxation keeps the starting symmetry unless such an order lowers it. All this is at 0 K, for perfectly ordered crystals, without zero-point energy, spin–orbit coupling, a Hubbard U or long-range dispersion forces. Here r²SCAN relaxes each crystal first and searches its magnetic orders. r²SCANh then relaxes it again on a coarser k-mesh, and its energy is corrected to the usual mesh by the change that r²SCAN shows between the two. That leaves an error of about 2 meV per atom in an insulator, and up to 20 in a metal. Where both functionals give a crystal no moments and a gap of over 0.15 eV, and r²SCAN shows that the coarser mesh displaces its structure, that is corrected in the same way.", "caveats": ["It also exists as a random alloy. This is the ordered form, which has the same cubic axes."]}, "notes": ["r²SCANh began from r²SCAN's result, and ran on a coarser k-mesh. Its energy is corrected to the usual mesh by the change that r²SCAN shows between the two, which in a metal leaves it uncertain by 5 to 20 meV per atom."], "structure": {"cell": {"a": 3.736}, "sites": [["Cu", "3c", 0, 0.5, 0.5], ["Au", "1a", 0, 0, 0]], "relaxed_in": "r²SCANh", "starting_structure": "a measured one from the Crystallography Open Database", "before_relaxation": {"space_group": "Pm-3m", "cell": {"a": 3.74}, "sites": [["Cu", "3c", 0, 0.5, 0.5], ["Au", "1a", 0, 0, 0]]}}, "values": {"volume_Å3_per_atom": 13.04, "density_g_per_cm3": 12.34, "formation_energy_eV_per_atom": -0.056, "band_gap_eV": 0.0, "magnetic_order": "none"}, "measured": ["Measured at an unlisted temperature: a = 3.740 Å (Crystal Structures, page 89, 1973; COD 9013496). The relaxed volume is 0.3% smaller."], "notes_on_the_results": {"notes": ["Relaxed Cu₃Au: space group Pm-3m, 4 atoms in the primitive cell, 13.04 Å³ per atom, 12.34 g/cm³", "Neighbours: Cu has 8 Cu at 2.64 Å and 4 Au at 2.64 Å [cuboctahedron]. Au has 12 Cu at 2.64 Å [cuboctahedron]. The shortest Au–Au distance is 3.74 Å.", "Formation energy: −0.056 eV per atom, from fcc Cu (space group Fm-3m) and fcc Au (space group Fm-3m).", "Magnetism: no moments. No lower state with moments came from a search in r²SCAN.", "r²SCAN had relaxed the crystal to 13.02 Å³ per atom.", "Band gap (r²SCANh): none, so it is a metal."]}, "run_times": {"this_calculation": ["r²SCAN single point, 6 runs (4 atoms): from 4 s (686 k-points, light settings) to 8 s (4,394 k-points) on 4 vCPUs (AMD EPYC), summing to 33 s.", "r²SCAN relaxation, 2 runs (4 atoms): 6 s (686 k-points, 5 steps) and 12 s (4,394 k-points, 4 steps) on 4 vCPUs (AMD EPYC).", "r²SCANh relaxation (4 atoms, 500 k-points, 3 steps): 2.6 min on 16 vCPUs (Intel Xeon).", "Together these used 45 vCPU-minutes."]}}